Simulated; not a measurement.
{"formula": "TiCoIrGe", "space_group": "I-4m2", "property": "plasma frequency and Fermi velocity", "method": {"name": "r²SCAN", "program": "The DFT code and BoltzTraP2 26.3.1", "known_error": "In our tests on 28 metals, its plasma frequencies missed the measured ones by 13% in the median and were mostly too high, most of all in the magnets Fe and FeSn, at 1.7 and 2.6 times the measured."}, "notes": ["BoltzTraP2 interpolated the bands from 2266 irreducible k-points. The sums over the Fermi surface are at 300 K, without spin–orbit coupling. The plasma frequency is Drude's, unscreened. All electrons are taken to have one mean free path λ, which isn't calculated. Correlations that make electrons heavier are left out.", "The remaining notes are on the crystal's structure and ground state.", "r²SCAN puts the magnetic metals Cr, Fe and Co too low in energy beside many of their compounds, so one that has been made can seem unstable, most of all where that element is among its competing phases."], "values": {"plasma_frequency_eV": 2.44, "rms_fermi_velocity_1e5_m_per_s": 4.7, "resistivity_times_mean_free_path_1e-16_ohm_m2": 41.4, "lowest_plasma_frequency_eV": 1.64, "highest_plasma_frequency_eV": 3.53, "resistivity_times_mean_free_path_along_best_axis_1e-16_ohm_m2": 20.7, "resistivity_times_mean_free_path_along_worst_axis_1e-16_ohm_m2": 82.7}, "structure": {"cell": {"a": 3.873, "c": 7.09}, "sites": [["Ti", "2a", 0, 0, 0], ["Co", "2c", 0, 0.5, 0.25], ["Ir", "2d", 0, 0.5, 0.75], ["Ge", "2b", 0, 0, 0.5]], "relaxed_in": "r²SCAN", "starting_structure": "a calculated one from the Alexandria database"}, "ground_state": {"method": "r²SCAN", "program": "dft", "energy_above_hull_meV_per_atom": 89, "magnetic_order": "none"}, "notes_on_the_results": {"notes": ["The plasma frequency is 1.64 eV in the ab plane and 3.53 along c, with a root mean square of 2.44. On their own k-mesh, these sums have 0.14 states per eV and atom at the Fermi level.", "The resistivity times λ is 82.7 × 10⁻¹⁶ Ω m² in the ab plane and 20.7 along c, with a harmonic mean of 41.4."]}, "run_times": {"this_property": ["r²SCAN single point with band energies, 6 runs (4 atoms, 800 k-points): from 14 s (bands at 163 k-points) to 25 s (bands at 851 k-points) on 4 vCPUs (AMD EPYC), summing to 1.8 min.", "r²SCAN single point with band energies (4 atoms, 800 k-points, bands at 2,266 k-points): 17 s on 16 vCPUs (AMD EPYC).", "BoltzTraP2, band interpolation and Boltzmann transport, 4 runs (4 atoms, 5 bands): from 6 s (163 irreducible k-points) to 50 s (2,266 irreducible k-points) on 4 vCPUs (AMD EPYC), summing to 76 s.", "Together these used 17 vCPU-minutes."]}}